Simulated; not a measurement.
{"formula": "Cs2Re2S5", "space_group": "R-3c", "property": "spin–orbit splittings at the band edges", "method": {"name": "r²SCAN with spin–orbit coupling", "program": "dft", "known_error": "In our tests on 11 semiconductors with no atom heavier than tellurium, r²SCAN's split-off energies were typically 5% under the measured ones (in Carrier and Wei, arXiv:cond-mat/0403409), while its gaps are usually too narrow, and its spin splittings have had only one test against measurement (Sakano et al., arXiv:1205.3005)."}, "notes": ["The bands, and so the gap, were made self-consistent with spin–orbit coupling, with no atom moved.", "The crystal has an inversion, which with time reversal keeps every level twofold, so no band's spins are split.", "Coordinates of k are in the reciprocal axes of the conventional cell.", "The remaining notes are on the crystal's structure and ground state.", "The gap in r²SCAN+rVV10 is typically 20 to 30% too narrow, by our tests."], "caution": "The crystal's structure or ground state is in some doubt; see the notes after the results.", "values": {"r²SCAN_gap_without_the_coupling_eV": 1.15, "r²SCAN_gap_with_the_coupling_eV": 1.08, "valence_top_at": "zone-boundary point k = (0, 0.5, 1)", "conduction_bottom_at": "Γ", "valence_spin_splitting_meV": 0, "valence_spin_splitting_coefficient_α_eV_Å": 0, "conduction_spin_splitting_meV": 0, "conduction_spin_splitting_coefficient_α_eV_Å": 0}, "structure": {"cell": {"a": 13.795, "c": 28.191}, "sites": [["Cs", "36f", 0.0274, 0.2085, 0.1784], ["Re", "36f", 0.0115, 0.1145, 0.5377], ["S", "6a", 0, 0, 0.25], ["S", "12c", 0, 0, 0.104], ["S", "36f", 0.0213, 0.212, 0.4651], ["S", "36f", 0.0174, 0.2505, 0.5953]], "relaxed_in": "r²SCAN+rVV10", "starting_structure": "a measured one from the Crystallography Open Database"}, "ground_state": {"method": "r²SCAN+rVV10", "program": "dft", "energy_above_hull_meV_per_atom": 16, "magnetic_order": "none"}, "notes_on_the_results": {"notes": ["Without the coupling, neither edge is a threefold level that lies clear of the other bands, so no split-off energy is given.", "The remaining notes are on the crystal's structure and ground state.", "The crystal's relaxation moved far from the starting structure."]}, "run_times": {"this_property": ["r²SCAN single point (54 atoms, 9 k-points): 28 s on 4 vCPUs (Intel Xeon).", "r²SCAN single point (54 atoms, 3×3×3 k-mesh): 24 s on 16 vCPUs (Intel Xeon).", "r²SCAN single point with band energies, 2 runs (54 atoms, 9 k-points): 23 s (bands at 20 k-points) and 51 s (bands at 25 k-points) on 16 vCPUs.", "r²SCAN+SOC single point with band energies (54 atoms, 9 k-points, with a search for the band edges over many further k-points): 80 s on 16 vCPUs (Intel Xeon).", "Together these used 49 vCPU-minutes."]}}